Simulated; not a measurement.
{"formula": "Cu3AsSe2S2", "space_group": "C2", "property": "Seebeck coefficient against doping and temperature", "of": {"carriers": "holes"}, "method": {"name": "Boltzmann equation at a constant relaxation time, on r²SCAN's bands with spin–orbit coupling", "program": "The DFT code and BoltzTraP2 26.3.1", "known_error": "In our tests on six undoped semimetals at 300 K, it had the wrong sign in four, and missed the measured coefficients by 9 to 177 μV/K. In later tests with the DFT code on ScAs and WSi₂, whose bands overlap by over 1 eV, it had the right signs, and missed their small coefficients by up to 7 μV/K. Our only test on a doped crystal whose bands overlap by over 0.1 eV in r²SCAN was Cu₃SbSe₄, which is really a semiconductor, and there it missed measured coefficients by up to 340 μV/K."}, "notes": ["BoltzTraP2 interpolated the bands from 600 k-points that symmetry leaves distinct, and misses further points near the edges by about 4 meV.", "Each mass is that of one parabolic band with as many holes and the same conductivity or Seebeck coefficient. Those are of the holes alone, and count the undoped crystal's own among them.", "The values without an axis are for grains of all orientations side by side. In so low a symmetry the axes are the conductivity's principal ones, which are found anew at each doping and temperature.", "While one sign of carrier conducts, the coefficient depends on how the relaxation time changes with energy, and not on its length. The second set of values has scattering in proportion to the density of states, which in doped crystals missed measurements by more, nearly always falling short, and sometimes had the wrong sign. Among undoped semimetals it had the measured sign in CoSi, NbP, NbAs, TaAs and ScAs, but on r²SCAN's bands not in Fe₂VAl.", "Doping only moves the Fermi level in the static crystal's bands, which is crude at 10²¹ per cm³. Phonon drag and polarons are left out, and whether the crystal can be so doped or so heated isn't calculated.", "The remaining notes are on the crystal's structure and ground state.", "r²SCAN puts Cu's and Ag's filled d levels too high, so such a compound's gap is typically 0.6 to 1.1 eV too narrow, and can close."], "caution": "Some of these results are doubtful; see the notes after them.", "values": {"net_doping_per_cm3": [1e+18, 1e+19, 1e+20, 1e+21], "seebeck_coefficient_microvolt_per_K": {"300 K": [29, 29, 33, 39], "600 K": [43, 44, 49, 69], "900 K": [49, 50, 56, 83]}, "seebeck_coefficient_with_scattering_by_density_of_states_microvolt_per_K": {"300 K": [4, 5, 8, 18], "600 K": [8, 8, 11, 22], "900 K": [11, 11, 13, 19]}, "seebeck_coefficient_by_axis_microvolt_per_K": {"best conducting": {"300 K": [30, 31, 35, 36], "600 K": [36, 36, 45, 66], "900 K": [30, 31, 42, 80]}, "second": {"300 K": [22, 22, 26, 39], "600 K": [28, 29, 36, 67], "900 K": [34, 34, 38, 77]}, "third": {"300 K": [36, 36, 37, 42], "600 K": [71, 71, 71, 75], "900 K": [98, 98, 98, 95]}}, "conductivity_over_relaxation_time_1e18_per_ohm_m_s": {"300 K": [28, 28, 30, 52], "600 K": [33, 33, 34, 53], "900 K": [39, 39, 40, 55]}, "conductivity_over_relaxation_time_by_axis_1e18_per_ohm_m_s": {"best conducting": {"300 K": [31, 31, 33, 57], "600 K": [35, 36, 37, 57], "900 K": [43, 43, 43, 58]}, "second": {"300 K": [30, 30, 31, 52], "600 K": [35, 35, 36, 54], "900 K": [43, 43, 43, 57]}, "third": {"300 K": [24, 24, 26, 46], "600 K": [27, 27, 29, 48], "900 K": [31, 31, 33, 50]}}, "undoped_seebeck_coefficient_microvolt_per_K": {"300 K": 29, "600 K": 43, "900 K": 49}, "undoped_seebeck_coefficient_with_scattering_by_density_of_states_microvolt_per_K": {"300 K": 4, "600 K": 8, "900 K": 11}, "undoped_seebeck_coefficient_by_axis_microvolt_per_K": {"best conducting": {"300 K": 30, "600 K": 35, "900 K": 30}, "second": {"300 K": 22, "600 K": 28, "900 K": 33}, "third": {"300 K": 36, "600 K": 71, "900 K": 98}}, "undoped_conductivity_over_relaxation_time_1e18_per_ohm_m_s": {"300 K": 28, "600 K": 33, "900 K": 39}, "undoped_conductivity_over_relaxation_time_by_axis_1e18_per_ohm_m_s": {"best conducting": {"300 K": 31, "600 K": 35, "900 K": 43}, "second": {"300 K": 30, "600 K": 35, "900 K": 43}, "third": {"300 K": 24, "600 K": 27, "900 K": 31}}, "undoped_carriers_of_each_sign_per_cm3": {"300 K": 3e+20, "600 K": 3.8e+20, "900 K": 5.2e+20}, "fermi_level_below_the_valence_band_top_eV": {"300 K": [0.12, 0.12, 0.14, 0.24], "600 K": [0.11, 0.12, 0.13, 0.23], "900 K": [0.11, 0.11, 0.12, 0.21]}, "conductivity_mass_in_electron_masses": {"300 K": [0.63, 0.63, 0.63, 0.66], "600 K": [0.65, 0.65, 0.65, 0.69], "900 K": [0.71, 0.71, 0.71, 0.76]}, "seebeck_mass_in_electron_masses": {"300 K": [1.8, 1.8, 1.8, 1.9], "600 K": [1.9, 1.9, 1.9, 1.9], "900 K": [1.9, 1.9, 1.9, 2.0]}, "highest_power_factor_over_relaxation_time_1e10_W_per_m_K2_s": {"300 K": 7.8, "600 K": 25, "900 K": 38}, "doping_at_that_power_factor_per_cm3": {"300 K": 1e+21, "600 K": 1e+21, "900 K": 1e+21}, "seebeck_coefficient_at_that_power_factor_microvolt_per_K": {"300 K": 39, "600 K": 69, "900 K": 83}, "overlap_of_these_bands_eV": 0.34}, "structure": {"cell": {"a": 12.012, "b": 5.402, "c": 5.421, "beta": 116.32}, "sites": [["Cu", "2a", 0, 0, 0], ["Cu", "4c", 0.2502, 0.4807, 0.2779], ["As", "2b", 0, 0.4658, 0.5], ["Se", "4c", 0.1302, 0.7299, 0.8806], ["S", "4c", 0.1252, 0.2283, 0.3742]], "relaxed_in": "r²SCAN", "starting_structure": "a calculated one from the Open Quantum Materials Database"}, "ground_state": {"method": "r²SCAN", "program": "dft", "energy_above_hull_meV_per_atom": 24, "magnetic_order": "none"}, "notes_on_the_results": {"notes": ["The undoped crystal's own electrons and holes change the coefficient by 10 μV/K or more up to 10²¹ per cm³ at 300 K, up to 10²¹ at 600 K and up to 10²¹ at 900 K, and the second set's often at heavier doping and lower temperature too. Those values hang on the overlap, and on giving electrons and holes the same relaxation time. r²SCAN can close a real gap. HSE06 gives these bands a gap of 0.21 eV.", "The bands have an overlap of 0.34 eV, against an overlap of 0.35 eV without spin–orbit coupling. A narrow gap or an overlap can change much with the method, and these results with it.", "Within 0.3 eV of their top, the valence bands have maxima at a point near k = (0.11, 0.01, −0.04) (2 valleys, in one spin–orbit branch). Here k is in the reciprocal axes of the conventional cell. Valleys with a barrier of under 15 meV between them count as one. Where the coupling parts the spins, a valley that is named for a point may lie beside it.", "If the real crystal has a gap, even HSE06 may leave it too narrow or closed, since the structure was relaxed without one, which can move the bonds that set it.", "The undoped values hang on the overlap, and the coefficient above all on the assumption that electrons and holes have the same relaxation time.", "The highest power factor is sought among the dopings of 10¹⁷ to 10²¹ per cm³ that give the coefficient the carriers' own sign, and leave the Fermi level within 0.5 eV of the overlap. At 300, 600 and 900 K it is still rising at one of those limits. At 300, 600 and 900 K its coefficient is under 100 μV/K in size, so the carriers' own conduction of heat would leave a poor thermoelectric."]}, "run_times": {"this_property": ["r²SCAN+SOC single point with band energies, 3 runs (8 atoms, 320 k-points): from 65 s (bands at 72 k-points) to 2.3 min (bands at 265 k-points) on 16 vCPUs (Intel Xeon), summing to 5.7 min.", "BoltzTraP2, band interpolation and Boltzmann transport (8 atoms, 12 bands, 600 irreducible k-points): 9 s on 4 vCPUs (AMD EPYC).", "BoltzTraP2, band interpolation and search for valleys (8 atoms, 12 bands, 600 irreducible k-points): 8 s on 4 vCPUs (AMD EPYC).", "Together these used 93 vCPU-minutes."]}}